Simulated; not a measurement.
{"formula": "HgGa2SeS3", "space_group": "P1", "property": "spin–orbit splittings at the band edges", "method": {"name": "r²SCAN with spin–orbit coupling", "program": "dft", "known_error": "In our tests on 11 semiconductors with no atom heavier than tellurium, r²SCAN's split-off energies were typically 5% under the measured ones (in Carrier and Wei, arXiv:cond-mat/0403409), while its gaps are usually too narrow, and its spin splittings have had only one test against measurement (Sakano et al., arXiv:1205.3005)."}, "notes": ["The bands, and so the gap, were made self-consistent with spin–orbit coupling, with no atom moved.", "The remaining notes are on the crystal's structure and ground state.", "The gap in r²SCAN is typically 20 to 30% too narrow, by our tests."], "structure": {"cell": {"a": 5.615, "b": 5.678, "c": 6.495, "alpha": 114.86, "beta": 114.82, "gamma": 90.84}, "sites": [["Hg", "1a", 0, 0, 0], ["Ga", "1a", 0.2457, 0.7428, 0.4947], ["Ga", "1a", 0.4991, 0.5069, 0.0026], ["Se", "1a", 0.5983, 0.1395, 0.7122], ["S", "1a", 0.1402, 0.6011, 0.7341], ["S", "1a", 0.401, 0.4105, 0.2703], ["S", "1a", 0.8695, 0.8582, 0.2719]], "relaxed_in": "r²SCAN", "starting_structure": "a calculated one from the Open Quantum Materials Database"}, "values": {"r²SCAN_gap_without_the_coupling_eV": 1.83, "r²SCAN_gap_with_the_coupling_eV": 1.8, "valence_top_at": "Γ", "conduction_bottom_at": "Γ", "valence_split_off_energy_eV": 0.15, "valence_spin_splitting_meV": 0, "valence_spin_splitting_coefficient_α_eV_Å": 0.2, "conduction_spin_splitting_meV": 0, "conduction_spin_splitting_coefficient_α_eV_Å": 0.16}, "ground_state": {"method": "r²SCAN", "program": "dft", "energy_above_hull_meV_per_atom": 3, "magnetic_order": "none"}, "notes_on_the_results": {"notes": ["Without the coupling, the valence edge at Γ has three levels within 156 meV. With it, the second pair of levels there lies 90 meV lower than the first, and the third 231 meV lower. That fits one threefold level which the crystal field has split, with a split-off energy of 149 meV, though the levels' orbitals weren't examined.", "Without the coupling, the conduction edge isn't a threefold level that lies clear of the other bands, so it gets no split-off energy.", "Spins at the valence edge: the band's two branches lie within 1 meV of each other. Near Γ they part by 2αk, with a linear coefficient α of 0.20 eV Å roughly along [3 −2 −1], 0.10 roughly along [2 3 2], and next to nothing at right angles to both. The spins mix Rashba's pattern with a radial one. Their component along any one axis makes up at most 79% of their squared length, with each direction of k weighted by its splitting squared. Rashba's pattern makes up 52% of the spins' squared length, with the same weights.", "Spins at the conduction edge: the band's two branches lie within 1 meV of each other. Near Γ they part by 2αk, with a linear coefficient α of 0.16 eV Å roughly along [3 2 1], 0.09 roughly along [1 −2 −1], and next to nothing at right angles to both. The spins circle round the point at right angles to k, in Rashba's pattern. Their component along any one axis makes up at most 73% of their squared length, with each direction of k weighted by its splitting squared. Rashba's pattern makes up 87% of the spins' squared length, with the same weights."]}, "run_times": {"this_property": ["r²SCAN+SOC single point with band energies (7 atoms, 4×4×4 k-mesh, with a search for the band edges over many further k-points): 17 s on 16 vCPUs (AMD EPYC)."]}}